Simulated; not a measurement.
{"formula": "K4Tb3ErSe8", "space_group": "R-3m", "property": "band gap", "method": {"name": "HSE06, without phonons or spin–orbit coupling", "program": "our DFT code", "known_error": "In our tests on six semiconductors with 4f electrons in the core, HSE06's gap was narrower than the measured one, mostly an edge of absorption, by 0.35 eV on average and by up to 0.6."}, "notes": ["Whether the gap is direct is left open, since the calculated cell is nearly 4 copies of a smaller one, whose bands it folds together.", "Real 4f levels can lie within the gap, and absorb light below it.", "The remaining notes are on the crystal's structure and ground state.", "Tb and Er are calculated as trivalent, with their 4f electrons held in the core, so those moments and levels are left out. Their PAW files are pslibrary's, regenerated with an added f projector that was set by agreement with VASP."], "structure": {"cell": {"a": 8.343, "c": 22.661}, "sites": [["K", "3a", 0, 0, 0], ["K", "9e", 0.5, 0, 0], ["Tb", "9d", 0.5, 0, 0.5], ["Er", "3b", 0, 0, 0.5], ["Se", "6c", 0, 0, 0.2363], ["Se", "18h", 0.1652, 0.8348, 0.5692]], "relaxed_in": "r²SCAN+rVV10", "starting_structure": "a calculated one from the Alexandria database"}, "values": {"band_gap_eV": 2.68, "gap_type": null, "least_direct_gap_eV": null}, "ground_state": {"method": "r²SCAN+rVV10", "program": "our DFT code", "energy_above_hull_meV_per_atom": 0, "band_gap_eV": 2.22, "magnetic_order_without_4f_moments": "none"}, "run_times": {"this_property": ["Our DFT code, HSE06 single point with band energies (16 atoms, 25 k-points, bands at 2 k-points): 2.9 min on 16 vCPUs (Intel Xeon)."]}}